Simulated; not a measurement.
{"material": "amorphous Ga₀.₅Ta₀.₅O₁.₄₅N₀.₃₆ on GaN", "family": "amorphous insulators on GaN and silicon carbide", "design": {"channel": "GaN", "host": "Ga", "guest": "Ta", "share": 0.5, "nitrogen": 0.2}, "what": "one cell of amorphous Ga₀.₅Ta₀.₅O₁.₄₅N₀.₃₆", "formula": "Ga19Ta19N14O55", "method": "Quenched from the melt with the learned potential PET-MAD, which also gave the vibrations, and relaxed with its cell in r²SCAN (our DFT code). The gap with vibrations is from one snapshot, so its difference from the gap at rest is noisy. A gap is at Γ. It passes over one filled level for every 20 anions, and up to as many empty ones that are spread over fewer than ten atoms. The optical permittivity is from r²SCAN in VASP.", "check_against_measurements": {"summary": "Barriers for holes were compared with 18 photoemission values from three groups, mostly of simple oxides on GaN. A change of insulator within one group's values was 0.63 eV off, against 1.03 eV for predicting no change, but among the metal oxides alone it was hardly better than predicting no change. Barriers for electrons failed the same check (1.6 eV off, no better than no change), and oxynitrides, the interface's own dipole and the other properties are unchecked.", "properties": {"barrier for holes": {"bar": "missed, with an error in a change of 0.63 eV, where 0.5 was allowed and predicting no change gives 1.03", "least_change_taken_as_resolved": "0.65 eV"}}, "failed": {"barrier for electrons": "an error in a change of 1.63 eV, against a bar of 0.50 and 1.60 for predicting no change"}}, "known_limit": "Against 12 measured cases on GaN and SiC, ten of this method's conduction edges were within about 0.8 eV, as often high as low. MgO's was about 3 eV too low, and that of an oxide of Al and Ti 1.5 eV too high. So a change in the barrier for electrons between insulators was no better than predicting none.", "caveats": ["By our own rule, a cell is partly crystallised if its cations' strongest Bragg peak is over half a perfect crystal's. Glassy ones have 0.15 to 0.4 of it, and some lie between.", "The hybrid's gaps of these glasses can miss those of real films by about 2 eV either way. Silica's is 9.9 eV against a measured 8.9 (Afanas'ev and Stesmans, 2000), and MgO's barriers on GaN are 2.3 eV for holes and 0.1 for electrons, against a measured 1.2 and 2.8 (Supardan and colleagues, 2019)."], "quench_ps": 14.7, "partly_crystallised": false, "density_g_cm3": 6.088, "optical_permittivity_zz": 4.023, "gap_ev": {"r2scan": 3.185, "hse06": 4.103, "dielectric_dependent_pbe0": 4.847, "dielectric_dependent_pbe0_with_vibrations": 4.534}, "cations": {"Ga": {"anions_around": 4.421, "median_bond_angstrom": 1.908}, "Ta": {"anions_around": 5.526, "median_bond_angstrom": 1.975}}, "largest_force_left_ev_angstrom": 0.048, "structure_from_learned_potential": {"lattice_angstrom": [[11.646, 0.0, 0.0], [0.0, 11.646, 0.0], [0.0, 0.0, 11.646]], "sites_fractional": [["Ta", 0.883, 0.6885, 0.5183], ["Ta", 0.0996, 0.9022, 0.0269], ["Ga", 0.9901, 0.2107, 0.6763], ["O", 0.3506, 0.4667, 0.127], ["O", 0.4652, 0.2722, 0.6352], ["Ta", 0.149, 0.4281, 0.8146], ["O", 0.0931, 0.283, 0.7734], ["Ga", 0.2662, 0.7068, 0.9031], ["N", 0.3644, 0.0207, 0.2633], ["O", 0.208, 0.1717, 0.4159], ["O", 0.7373, 0.5526, 0.8042], ["Ta", 0.3841, 0.9918, 0.1083], ["O", 0.4623, 0.2115, 0.8361], ["Ta", 0.6089, 0.772, 0.4969], ["N", 0.9292, 0.5855, 0.6371], ["O", 0.7341, 0.1964, 0.135], ["O", 0.6938, 0.7747, 0.088], ["O", 0.1755, 0.598, 0.2424], ["O", 0.9257, 0.3096, 0.3093], ["Ga", 0.6764, 0.3408, 0.1056], ["O", 0.2565, 0.9109, 0.4616], ["Ga", 0.0037, 0.6469, 0.9269], ["N", 0.5877, 0.5771, 0.0679], ["N", 0.6115, 0.7779, 0.8733], ["O", 0.4282, 0.0867, 0.5224], ["Ta", 0.3937, 0.6235, 0.5528], ["Ta", 0.9763, 0.988, 0.2738], ["Ta", 0.4433, 0.379, 0.7601], ["O", 0.1152, 0.9371, 0.8493], ["Ga", 0.6643, 0.0536, 0.1157], ["Ga", 0.9096, 0.9837, 0.5466], ["O", 0.4387, 0.5089, 0.6524], ["O", 0.0599, 0.0608, 0.0349], ["N", 0.893, 0.5279, 0.4253], ["O", 0.1248, 0.8592, 0.6543], ["O", 0.651, 0.1905, 0.3703], ["Ga", 0.1613, 0.577, 0.3968], ["O", 0.0651, 0.1323, 0.244], ["O", 0.0104, 0.2636, 0.5223], ["Ta", 0.8697, 0.477, 0.2724], ["Ga", 0.2344, 0.9272, 0.7495], ["O", 0.9424, 0.8844, 0.9418], ["O", 0.7474, 0.76, 0.396], ["O", 0.5252, 0.3329, 0.0575], ["Ga", 0.5394, 0.7342, 0.0184], ["Ga", 0.0833, 0.2628, 0.3628], ["O", 0.8577, 0.6821, 0.9836], ["Ga", 0.7418, 0.8176, 0.2386], ["O", 0.7192, 0.6971, 0.6014], ["N", 0.9847, 0.4903, 0.8783], ["Ga", 0.4979, 0.8397, 0.7736], ["O", 0.1648, 0.4877, 0.9934], ["O", 0.5093, 0.6685, 0.4318], ["O", 0.0453, 0.2865, 0.0151], ["O", 0.1286, 0.7306, 0.9904], ["Ta", 0.4361, 0.1168, 0.6864], ["Ta", 0.1049, 0.6512, 0.6632], ["O", 0.8006, 0.6113, 0.2137], ["O", 0.4638, 0.8522, 0.0884], ["O", 0.1018, 0.4261, 0.415], ["N", 0.2961, 0.156, 0.0535], ["O", 0.8409, 0.0789, 0.3187], ["O", 0.5224, 0.9898, 0.7299], ["Ta", 0.4654, 0.4955, 0.0092], ["O", 0.0169, 0.7255, 0.7881], ["Ta", 0.9879, 0.4338, 0.5424], ["Ga", 0.1166, 0.8464, 0.4894], ["N", 0.0135, 0.9533, 0.4254], ["O", 0.1999, 0.6066, 0.8015], ["O", 0.5411, 0.4478, 0.8665], ["O", 0.8809, 0.8757, 0.2009], ["O", 0.7273, 0.3877, 0.2542], ["Ta", 0.3119, 0.0522, 0.4136], ["O", 0.0954, 0.8995, 0.1881], ["Ga", 0.8694, 0.4889, 0.7619], ["Ga", 0.9502, 0.4115, 0.0156], ["O", 0.7348, 0.9914, 0.9902], ["Ga", 0.7084, 0.6967, 0.763], ["N", 0.9191, 0.8246, 0.6016], ["Ga", 0.749, 0.5941, 0.0634], ["O", 0.3397, 0.8261, 0.8144], ["N", 0.0743, 0.687, 0.4836], ["N", 0.9557, 0.0526, 0.6913], ["O", 0.8935, 0.3567, 0.6693], ["Ta", 0.1389, 0.1877, 0.0979], ["O", 0.2879, 0.0689, 0.7147], ["O", 0.5032, 0.7557, 0.633], ["Ta", 0.9725, 0.8959, 0.7571], ["O", 0.1677, 0.3204, 0.2141], ["O", 0.3946, 0.6435, 0.9639], ["O", 0.5174, 0.0838, 0.0551], ["N", 0.6562, 0.9584, 0.2448], ["Ta", 0.6696, 0.0348, 0.39], ["O", 0.7897, 0.431, 0.0343], ["N", 0.3096, 0.392, 0.8436], ["Ga", 0.4355, 0.211, 0.9935], ["O", 0.2668, 0.6961, 0.6122], ["O", 0.2585, 0.9221, 0.0225], ["Ga", 0.7876, 0.2305, 0.2895], ["O", 0.9951, 0.4787, 0.157], ["O", 0.7604, 0.0067, 0.5194], ["N", 0.1175, 0.4822, 0.6496], ["Ta", 0.1893, 0.4708, 0.1483], ["O", 0.5625, 0.9176, 0.4571], ["O", 0.3107, 0.551, 0.4411], ["Ta", 0.7791, 0.8454, 0.9561], ["O", 0.806, 0.8338, 0.7899]]}, "structure_after_r2scan": {"lattice_angstrom": [[11.54, 0.109, -0.041], [0.109, 11.458, -0.055], [-0.041, -0.055, 12.045]], "sites_fractional": [["Ta", 0.8747, 0.6871, 0.5173], ["Ta", 0.0956, 0.9323, 0.0021], ["Ga", 0.98, 0.206, 0.6657], ["O", 0.3313, 0.4701, 0.1004], ["O", 0.4689, 0.2731, 0.6452], ["Ta", 0.1389, 0.4148, 0.7958], ["O", 0.0914, 0.2657, 0.7611], ["Ga", 0.2699, 0.7102, 0.8886], ["N", 0.3726, 0.0143, 0.2729], ["O", 0.2145, 0.1641, 0.4182], ["O", 0.7381, 0.5515, 0.8039], ["Ta", 0.3881, 0.993, 0.1198], ["O", 0.4605, 0.2075, 0.8419], ["Ta", 0.6001, 0.7668, 0.4998], ["N", 0.9248, 0.5807, 0.633], ["O", 0.7377, 0.1929, 0.1356], ["O", 0.7063, 0.7748, 0.0794], ["O", 0.1838, 0.5884, 0.2619], ["O", 0.9156, 0.3086, 0.3174], ["Ga", 0.6842, 0.342, 0.1018], ["O", 0.2682, 0.9014, 0.4691], ["Ga", 0.0239, 0.6485, 0.9241], ["N", 0.5893, 0.5801, 0.0648], ["N", 0.6131, 0.7783, 0.8722], ["O", 0.4397, 0.0865, 0.5254], ["Ta", 0.3923, 0.6147, 0.5653], ["Ta", 0.9759, 0.9818, 0.2841], ["Ta", 0.4386, 0.3744, 0.7707], ["O", 0.1083, 0.9615, 0.8326], ["Ga", 0.6721, 0.0444, 0.1186], ["Ga", 0.91, 0.9807, 0.5358], ["O", 0.4414, 0.5065, 0.6681], ["O", 0.0729, 0.0993, 0.0136], ["N", 0.8851, 0.5244, 0.4265], ["O", 0.1221, 0.8573, 0.6536], ["O", 0.6435, 0.1786, 0.3579], ["Ga", 0.164, 0.5667, 0.4096], ["O", 0.0721, 0.1304, 0.2407], ["O", 0.0064, 0.2548, 0.5183], ["Ta", 0.86, 0.475, 0.2774], ["Ga", 0.2311, 0.9319, 0.7421], ["O", 0.9381, 0.8989, 0.924], ["O", 0.7359, 0.743, 0.4058], ["O", 0.5307, 0.3353, 0.0568], ["Ga", 0.5423, 0.7365, 0.0132], ["Ga", 0.0882, 0.2567, 0.362], ["O", 0.8709, 0.6843, 0.9797], ["Ga", 0.7533, 0.7892, 0.2411], ["O", 0.7157, 0.6952, 0.6037], ["N", 0.9884, 0.4811, 0.8689], ["Ga", 0.4995, 0.8418, 0.7732], ["O", 0.1072, 0.5613, 0.034], ["O", 0.5041, 0.655, 0.4452], ["O", 0.1011, 0.3349, 0.0297], ["O", 0.1394, 0.7658, 0.9614], ["Ta", 0.4417, 0.1147, 0.6832], ["Ta", 0.0972, 0.6507, 0.6636], ["O", 0.7919, 0.6196, 0.2146], ["O", 0.4655, 0.8498, 0.0895], ["O", 0.0991, 0.4182, 0.4233], ["N", 0.3103, 0.1637, 0.0716], ["O", 0.8426, 0.0751, 0.3115], ["O", 0.5346, 0.9904, 0.7301], ["Ta", 0.4655, 0.4975, 0.0062], ["O", 0.0102, 0.7255, 0.7838], ["Ta", 0.9801, 0.4273, 0.5377], ["Ga", 0.123, 0.8432, 0.4927], ["N", 0.0324, 0.9654, 0.4311], ["O", 0.1886, 0.6028, 0.804], ["O", 0.5395, 0.4445, 0.8715], ["O", 0.8966, 0.8402, 0.2778], ["O", 0.7179, 0.3891, 0.2497], ["Ta", 0.3221, 0.0441, 0.42], ["O", 0.0468, 0.9167, 0.1472], ["Ga", 0.8702, 0.4857, 0.7572], ["Ga", 0.9663, 0.4331, 0.0182], ["O", 0.7388, 0.9891, 0.9917], ["Ga", 0.7086, 0.6962, 0.7585], ["N", 0.9174, 0.8236, 0.5958], ["Ga", 0.7543, 0.6008, 0.0609], ["O", 0.3404, 0.8349, 0.8112], ["N", 0.075, 0.6828, 0.4885], ["N", 0.9384, 0.0511, 0.6794], ["O", 0.8867, 0.3515, 0.6623], ["Ta", 0.1543, 0.2004, 0.1099], ["O", 0.2911, 0.0699, 0.7029], ["O", 0.4995, 0.7586, 0.6356], ["Ta", 0.9657, 0.8992, 0.7485], ["O", 0.1722, 0.3279, 0.2312], ["O", 0.3984, 0.6465, 0.952], ["O", 0.5235, 0.0804, 0.064], ["N", 0.6702, 0.9405, 0.2398], ["Ta", 0.6603, 0.0198, 0.3797], ["O", 0.8003, 0.4356, 0.0389], ["N", 0.2993, 0.3951, 0.8448], ["Ga", 0.4445, 0.2081, 0.9966], ["O", 0.2642, 0.6901, 0.6231], ["O", 0.255, 0.9419, 0.0383], ["Ga", 0.7804, 0.227, 0.2876], ["O", 0.9854, 0.4705, 0.176], ["O", 0.7577, 0.9891, 0.4994], ["N", 0.1131, 0.4753, 0.6454], ["Ta", 0.1769, 0.4784, 0.1516], ["O", 0.5487, 0.9088, 0.4412], ["O", 0.3102, 0.5332, 0.4616], ["Ta", 0.7794, 0.8423, 0.9452], ["O", 0.8018, 0.835, 0.7821]]}, "run_times": ["r²SCAN and HSE06 on the channel's crystal in our DFT code (4 atoms): 11 s on 16 vCPUs (Intel Xeon).", "melt, quench and vibrations of the glass with PET-MAD, 6 runs (107 atoms): 861 to 2,246 s each on 4 vCPUs (AMD EPYC, Intel Xeon).", "r²SCAN relaxation of the glass in our DFT code, 6 runs (107 atoms): 145 to 1,886 s each on 16 vCPUs (AMD EPYC).", "levels of the glass in our DFT code, once with HSE06 and twice with dielectric-dependent PBE0, 6 runs (107 atoms): 310 to 446 s each on 16 vCPUs (AMD EPYC, Intel Xeon).", "melt and quench of the insulator on the channel with PET-MAD, 10 runs (289 atoms): 1,033 to 3,364 s each on 16 vCPUs (AMD EPYC).", "r²SCAN relaxation of the stack in our DFT code, 10 runs (379 atoms): 379 to 850 s each on 16 vCPUs (AMD EPYC, Intel Xeon)."]}